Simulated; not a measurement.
{"formula": "BiPSe4", "space_group": "C2/c", "property": "relaxed structure and formation energy", "method": {"name": "r²SCAN+rVV10", "program": "dft", "known_error": "On crystals of molecules or chains in our tests, it missed measured formation enthalpies by 0.07 eV per atom and volumes by 3% on average. Its competing phases and elements may have used any of our builds. Put on one zero, their energies agreed within 0.13 meV per atom in nine of ten, but about one magnetic run in fifty ended in another state."}, "notes": ["The values with spin–orbit coupling rest on a further run, with no atom moved. All the others leave it out. In our tests on four compounds of Pb, formation energies lay 0.12 eV per atom below measured enthalpies on average without the coupling, and 0.03 below with it.", "The hull is built from a list of measured and predicted phases of these elements, in the same method. Most of those were relaxed by a learned potential and then loosely by DFT, which in a few left the potential's cell as it was.", "Without spin–orbit coupling, which lowers free atoms of Tl, Pb, Bi and Po, the cohesive energy is too high.", "A label such as Se1 counts that element's sites, in the structure's order.", "Our list of phases has no other structure of this formula, so none was compared.", "Without spin–orbit coupling, the gap in r²SCAN+rVV10 of a compound of Pb, Bi or Po can be far wider than the real one, as it is in PbTe and Bi₂Te₃.", "With spin–orbit coupling a gap in r²SCAN+rVV10 is usually too narrow, so it needn't be nearer the real one than the gap without."], "values": {"formation_energy_eV_per_atom": -0.12, "energy_above_hull_meV_per_atom": 133, "cohesive_energy_eV_per_atom": 2.94, "band_gap_eV": 0.84, "gap_is_direct": false, "least_direct_gap_eV": 0.92, "density_g_per_cm3": 5.05, "volume_Å3_per_atom": 30.47, "magnetic_order": "none", "formation_energy_with_spin_orbit_eV_per_atom": -0.084, "band_gap_with_spin_orbit_eV": 0.68, "least_direct_gap_with_spin_orbit_eV": 0.81, "dimensions_of_bonding": 1, "is_polar": false, "nearest_neighbours_Å": {"P–Se": 2.2, "Bi–Se": 2.77}, "neighbours": {"Bi": "6 Se (2 at 2.77, 2 at 2.93 and 2 at 3.34 Å)", "P": "4 Se (2 at 2.20 and 2 at 2.22 Å)", "Se1": "1 P at 2.20 Å and 2 Bi at 2.93 and 3.34 Å", "Se2": "1 P at 2.22 Å and 1 Bi at 2.77 Å (P–Se–Bi 87°)"}, "shortest_distances_of_other_pairs_Å": {"Bi–P": 3.47}, "lowest_mixture_of_other_formulas": [{"formula": "Bi4(P2Se6)3", "space_group": "P2_1/c", "share_of_atoms": 0.778, "formation_energy_eV_per_atom": -0.247, "structure_is_from": "the Materials Project"}, {"formula": "Bi2Se3", "space_group": "R-3m", "share_of_atoms": 0.139, "formation_energy_eV_per_atom": -0.439, "structure_is_from": "the Materials Project"}, {"formula": "Se", "share_of_atoms": 0.083}], "energy_above_that_mixture_meV_per_atom": 133}, "structure": {"cell": {"a": 6.839, "b": 12.096, "c": 9.357, "beta": 109.14}, "sites": [["Bi", "4e", 0, 0.1587, 0.25], ["P", "4e", 0, 0.6085, 0.25], ["Se", "8f", 0.0682, 0.2874, 0.5789], ["Se", "8f", 0.2236, 0.0018, 0.1525]], "relaxed_in": "r²SCAN+rVV10", "before_relaxation": {"source": "a calculated one from the Alexandria database", "space_group": "C2/c", "cell": {"a": 6.901, "b": 12.964, "c": 9.977, "beta": 105.85}, "sites": [["Bi", "4e", 0, 0.1702, 0.25], ["P", "4e", 0, 0.6317, 0.25], ["Se", "8f", 0.0936, 0.2671, 0.5972], ["Se", "8f", 0.2373, 0.029, 0.1523]]}}, "notes_on_the_results": {"notes": ["DFT reaches this structure both by itself and after a learned potential has taken the relaxation's first steps. No distortion of lower symmetry was looked for, except any that an order of spins or orbitals brings, so the crystal may be unstable against one.", "Through its 6 Se, Bi shares edges with 2 Bi and 2 P, and corners with 2 P. Through its 4 Se, P shares edges with 2 Bi, and corners with 2 Bi.", "The strongest bonds, judged by their lengths, form chains, and the shortest contact between those is Bi–Se at 3.34 Å.", "The formation energy is relative to rhombohedral Bi, black P (measured enthalpies usually start from red P or else from white P, which lies higher) and trigonal Se.", "No moments survive from a start with parallel spins.", "The band gap is indirect, from a point near k = (0.15, 0, −0.19) to a point near k = (0.45, 0, −0.5). The least direct gap lies at a point near k = (0.41, 0, −0.55). Here k is in the reciprocal axes of the conventional cell.", "Spin–orbit coupling changes the gap by at most a third, and on average narrows the direct gaps by under a third of the least one, so the bands are taken not to be inverted by it."]}, "run_times": {"relaxation_and_ground_state": ["The learned potential PET-MAD, first guess at the structure, which DFT may not use (12 atoms): 17 s on 4 vCPUs (AMD EPYC).", "r²SCAN+rVV10 single point, 3 runs (12 atoms): from 9 s (40 k-points) to 34 s (24 k-points, spin-polarised) on 4 vCPUs (AMD EPYC), summing to 63 s.", "r²SCAN+rVV10 relaxation, 4 runs (12 atoms): from 13 s (18 k-points, 9 steps) to 26 s (75 k-points, 9 steps) on 16 vCPUs (AMD EPYC), summing to 70 s.", "r²SCAN+rVV10 relaxation (12 atoms, 18 k-points, 8 steps): 25 s on 4 vCPUs (AMD EPYC).", "r²SCAN+rVV10 single point with band energies, 2 runs (12 atoms, 80 k-points): 11 s (bands at 51 k-points) and 25 s (bands at 128 k-points) on 16 vCPUs (AMD EPYC).", "r²SCAN+rVV10+SOC single point with band energies, 2 runs (12 atoms, 40 k-points): 18 s (bands at 13 k-points) and 20 s (with a search for the band edges over many further k-points) on 16 vCPUs (AMD EPYC).", "Together these used 45 vCPU-minutes."]}}